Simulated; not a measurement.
{"formula": "C10H8Au2Br6N2", "space_group": "C2/c", "property": "relaxed structure and formation energy", "method": {"name": "r²SCAN+rVV10", "program": "dft", "known_error": "On molecular and organic crystals with hydrogen in our tests, none with a Hubbard U, it put 14 formation energies 0.1 eV per atom below their measured enthalpies, and made volumes 5% too small, on average. Its competing phases and elements may have used any of our builds. Put on one zero, their energies agreed within 0.13 meV per atom in nine of ten, but about one magnetic run in fifty ended in another state."}, "notes": ["A learned potential took the relaxation's first steps, and DFT finished it. No distortion of lower symmetry was looked for, except any that an order of spins or orbitals brings, so the crystal may be unstable against one.", "The values with spin–orbit coupling rest on a further run, with no atom moved. All the others leave it out.", "The hull is built from a list of measured and predicted phases of these elements, in the same method. Most of those were relaxed by a learned potential and then loosely by DFT, which in a few left the potential's cell as it was.", "In our tests the cohesive energies of 22 transition metals missed by 0.4 eV per atom on average, and a compound carries its elements' errors in proportion.", "The formation energy leaves out zero-point energy, which matters with so much hydrogen.", "The cohesive energy is relative to free atoms, and not to free molecules.", "An organic compound can lie far above the hull and still keep, since its bonds change only over high barriers.", "The groups are judged by their atoms' distances, and leave out bonds to metals.", "A label such as H1 counts that element's sites, in the structure's order.", "The formation energy is relative to N₂ molecules, H₂ molecules, fcc Au, graphite and solid Br₂.", "Our list of phases has no other structure of this formula, so none was compared."], "caution": "Some of these results are doubtful; see the notes after them.", "structure": {"cell": {"a": 8.277, "b": 13.783, "c": 15.776, "beta": 103.98}, "sites": [["N", "8f", 0.1272, 0.2153, 0.32], ["H", "8f", 0.0605, 0.3494, 0.5132], ["H", "8f", 0.1031, 0.0273, 0.8015], ["H", "8f", 0.1588, 0.4852, 0.071], ["H", "8f", 0.2038, 0.2042, 0.5896], ["Au", "4c", 0.25, 0.25, 0], ["Au", "4e", 0, 0.331, 0.25], ["C", "8f", 0.0709, 0.1271, 0.2877], ["C", "8f", 0.1478, 0.0433, 0.3265], ["C", "8f", 0.1637, 0.3586, 0.5698], ["C", "8f", 0.2182, 0.4495, 0.6016], ["C", "8f", 0.2435, 0.277, 0.611], ["Br", "8f", 0.0823, 0.11, 0.0199], ["Br", "8f", 0.1565, 0.4571, 0.3401], ["Br", "8f", 0.1658, 0.2283, 0.8414]], "relaxed_in": "r²SCAN+rVV10", "before_relaxation": {"source": "a measured one from the Crystallography Open Database", "space_group": "C2/c", "cell": {"a": 8.36, "b": 13.86, "c": 15.791, "beta": 103.68}, "sites": [["N", "8f", 0.1277, 0.2148, 0.3194], ["H", "8f", 0.0736, 0.3526, 0.5237], ["H", "8f", 0.1084, 0.0177, 0.8033], ["H", "8f", 0.1693, 0.4952, 0.0759], ["H", "8f", 0.2059, 0.2146, 0.5934], ["Au", "4c", 0.25, 0.25, 0], ["Au", "4e", 0, 0.3288, 0.25], ["C", "8f", 0.0697, 0.126, 0.2875], ["C", "8f", 0.1462, 0.044, 0.3256], ["C", "8f", 0.1649, 0.3586, 0.5723], ["C", "8f", 0.2214, 0.4483, 0.6034], ["C", "8f", 0.2444, 0.2769, 0.6137], ["Br", "8f", 0.082, 0.1133, 0.0192], ["Br", "8f", 0.1539, 0.453, 0.3384], ["Br", "8f", 0.1718, 0.2274, 0.8435]]}}, "values": {"formation_energy_eV_per_atom": -0.079, "energy_above_hull_meV_per_atom": 220, "cohesive_energy_eV_per_atom": 4.43, "band_gap_eV": 1.36, "gap_is_direct": false, "least_direct_gap_eV": 1.46, "density_g_per_cm3": 3.92, "volume_Å3_per_atom": 15.59, "magnetic_order": "none", "formation_energy_with_spin_orbit_eV_per_atom": -0.081, "band_gap_with_spin_orbit_eV": 1.36, "least_direct_gap_with_spin_orbit_eV": 1.43, "covalent_groups_of_non_metals_per_formula_unit": {"C10H8N2": 1}, "dimensions_of_bonding": 0, "is_polar": false, "nearest_neighbours_Å": {"H–C": 1.08, "N–C": 1.33, "N–Au": 2.08, "Au–Br": 2.41}, "neighbours": {"N": "2 C at 1.33 and 1.36 Å (121° apart) and 1 Au at 2.08 Å", "H1, H2, H3 and H4": "1 C at 1.08 Å", "Au1": "4 Br (2 at 2.44 and 2 at 2.45 Å) [AuBr₄ square]", "Au2": "2 N at 2.08 Å (80° apart) and 2 Br at 2.41 Å [AuN₂Br₂ square, angles 80 to 96°]", "C1": "1 N at 1.36 Å and 2 C at 1.39 and 1.46 Å", "C2, C3 and C4": "1 H at 1.08 Å and 2 C at 1.38 to 1.39 Å (C–C–C 119 to 120°)", "C5": "1 H at 1.08 Å, 1 N at 1.33 Å and 1 C at 1.38 Å (N–C–C 121°)", "Br1, Br2 and Br3": "1 Au at 2.41 to 2.45 Å"}, "lowest_mixture_of_other_formulas": [{"formula": "NH4AuBr3", "space_group": "Pmc2_1", "share_of_atoms": 0.643, "formation_energy_eV_per_atom": -0.465, "structure_is_from": "Alexandria"}, {"formula": "C", "share_of_atoms": 0.357}], "energy_above_that_mixture_meV_per_atom": 220}, "measured": ["Measured at 100 K: a = 8.360 Å, b = 13.860 Å, c = 15.791 Å and β = 103.68° (Hayoun et al., Inorganic Chemistry, 2006; COD 4332775). The relaxed volume is 1.8% smaller. In the measured cell, the relaxed fractional coordinates put every atom but H within 0.07 Å of its measured place, and every H within 0.19 Å. A measured place of H is often rough, above all where it was found with X-rays, which hardly see H and put it too near the atom that it is bonded to."], "notes_on_the_results": {"notes": ["The strongest bonds, judged by their lengths, form separate AuC₁₀N₂H₈Br₂ and AuBr₄ groups, and the shortest contact between those is H–H at 2.72 Å. That joins two of one kind of part, and not parts of different kinds. Between atoms other than H it is Br–Br at 3.32 Å.", "No moments survive from a start with parallel spins.", "The band gap is indirect, from a point near k = (0.6, 0, −0.42) to Γ. The least direct gap lies at Γ. Here k is in the reciprocal axes of the conventional cell.", "In our tests on crystals of molecules, so narrow a gap in r²SCAN+rVV10 was typically 25 to 40% narrower than HSE06's."]}, "run_times": {"relaxation_and_ground_state": ["The learned potential PET-MAD, first guess at the structure, which DFT may not use (56 atoms): 22 s on 4 vCPUs (AMD EPYC).", "r²SCAN+rVV10 single point, 2 runs (56 atoms): 8 s (9 k-points) and 14 s (12 k-points, spin-polarised) on 16 vCPUs.", "r²SCAN+rVV10 relaxation, 2 runs (56 atoms): 33 s (48 k-points, 2 steps) and 38 s (12 k-points, 11 steps) on 16 vCPUs (Intel Xeon).", "r²SCAN+rVV10 single point with band energies, 3 runs (56 atoms, 12 k-points): from 11 s (bands at 11 k-points) to 46 s (bands at 23 k-points) on 16 vCPUs (Intel Xeon), summing to 88 s.", "r²SCAN+rVV10+SOC single point with band energies (56 atoms, 9 k-points, bands at 11 k-points): 48 s on 16 vCPUs (Intel Xeon).", "Together these used 63 vCPU-minutes."]}}